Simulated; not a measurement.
{"formula": "BiMn2PtO8", "space_group": "Cmmm", "property": "magnetic ordering temperature, exchange couplings and magnons", "method": {"name": "r²SCAN linear response, with a classical Monte Carlo", "program": "The DFT code and UppASD 6.0.2"}, "notes": ["These values belong to the calculated collinear order, which may well not be the real one, and another order would have others.", "The spins are turned slightly, with all the electrons free to relax, and the energy is mapped on E = −Σ J e·e over pairs of unit vectors, so a positive J favours parallel spins.", "The response leaves out the U with which the crystal was relaxed.", "The model leaves out anisotropy, which can hold a collinear order against a small gain.", "The Curie–Weiss temperature is much rougher than an ordering temperature, and can have the wrong sign where couplings compete.", "A coupling's neighbours are the number of such pairs that an atom of its first site has, on average.", "The values leave out spin–orbit coupling.", "The remaining notes are on the crystal's structure and ground state.", "r²SCAN+U can choose the wrong magnetic order, or give one to a crystal that really has none."], "caution": "Some of these results are doubtful; see the notes after them.", "structure": {"cell": {"a": 6.446, "b": 6.486, "c": 6.327}, "sites": [["Bi", "2a", 0, 0, 0], ["Mn", "4l", 0, 0.5, 0.2607], ["Pt", "2d", 0, 0, 0.5], ["O", "4i", 0, 0.3221, 0], ["O", "4j", 0, 0.3106, 0.5], ["O", "8o", 0.2035, 0, 0.2632]], "relaxed_in": "r²SCAN+U (U = 1.7 eV on Mn)", "starting_structure": "a calculated one from the Alexandria database"}, "values": {"curie_temperature_K": null, "mean_field_temperature_K": null, "curie_weiss_temperature_K": 268, "model_keeps_the_order": false, "magnon_bandwidth_meV": null, "mean_spins_with_what_they_induce_μB": {"Mn": 3.49}, "chief_couplings": [{"pair": "Mn–Mn", "distance_Å": 3.03, "neighbours": 1, "J_meV": 24.9}, {"pair": "Mn–Mn", "distance_Å": 3.3, "neighbours": 1, "J_meV": 42.2}, {"pair": "Mn–Mn", "distance_Å": 4.57, "neighbours": 4, "J_meV": 2.4}, {"pair": "Mn–Mn", "distance_Å": 5.64, "neighbours": 4, "J_meV": 1.9}, {"pair": "Mn–Mn", "distance_Å": 6.49, "neighbours": 2, "J_meV": 3.4}, {"pair": "Mn–Mn", "distance_Å": 7.81, "neighbours": 8, "J_meV": -0.7}]}, "ground_state": {"method": "r²SCAN+U", "program": "dft", "energy_above_hull_meV_per_atom": 93, "magnetic_order": "ferromagnetic"}, "notes_on_the_results": {"notes": ["An oxide or a halide without a gap is often a false metal, whose couplings can be far from the real crystal's.", "In this calculation it is a metal. The moment on Pt (0.11 μB) counts as induced, and not as a spin. Induced moments are by Hirshfeld's partitioning.", "All of one atom's couplings add up to: Mn +69.4 meV. The model fades them out between 12 and 24 Å, and each sum is of the faded ones, though the chief couplings are given whole.", "Cooled in UppASD, the model ends in a spiral with a period of about 19 Å, 5.2 meV per spin below this order. That gain is 13.0% of the cooled state's energy. In that state the Mn–Mn pairs at 4.57 Å that are parallel in this order have a mean cosine of +0.50, and the Mn–Mn pairs at 10.20 Å that are parallel in this order have a mean cosine of −1.00.", "In a classical Monte Carlo (UppASD) the cooled state orders at 134 K, against 309 K in mean field. Since that state isn't the collinear order that was calculated, neither of its temperatures is given as a value. Couplings from small turns may not hold so far from the calculated order, so they suggest only that turning some spins would lower it.", "The response is on a k-mesh of 864 points, with a smearing of 0.1 eV.", "A metal's distant couplings converge slowly. In our test on 142 metals of up to 16 atoms, by the force theorem, a k-mesh 1.5 times as fine, with the couplings faded out by 36 Å, changed the mean-field temperature by a median 1%. It changed those stiffnesses and magnon speeds that we would give as values by a median 3%, and one in ten by over 14%, and it reversed the order's stability against small turns in 9 of the metals.", "The remaining notes are on the crystal's structure and ground state.", "The crystal comes out as a metal with its U, which suits insulators: a U favours moments, and an order of charges or orbitals that would open a gap can be missed."]}, "run_times": {"this_property": ["r²SCAN single point (12 atoms, 108 k-points, spin-polarised, light settings): 20 s on 4 vCPUs (AMD EPYC).", "r²SCAN single point with exchange couplings (12 atoms, 864 k-points, spin-polarised): 8.3 min on 8 vCPUs (Intel Xeon).", "UppASD, classical Heisenberg Monte Carlo temperature scan with the model's ground state (2 spins and 874 couplings per cell, supercells of some thousands of spins): 9.7 min on 2 vCPUs (AMD EPYC).", "Together these used 87 vCPU-minutes."]}}